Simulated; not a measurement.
{"formula": "AgVO2(IO3)2", "space_group": "Pccn", "property": "relaxed structure and ground state", "method": {"name": "PBE+U (U = 2.4 eV on V)", "program": "dft", "in_general": "The crystal is relaxed with density functional theory in a plane-wave PAW code, using PBE+U, with spin. That is PBE, a GGA functional, with Dudarev's U of 2.4 eV on V, 2.8 eV on Cr, 3.9 eV on Mn, 3.5 eV on Fe, 3.32 eV on Co, 6.2 eV on Ni, 4.38 eV on Mo and 6.2 eV on W. DFT starts from a learned potential's guess (PET-MAD or PET-OMat) where that lies near the starting structure, and from the starting structure too where the guess goes far. A few collinear magnetic orders are tried wherever a moment survives, and the relaxation keeps the starting symmetry unless such an order, or an order of the orbitals, lowers it. All this is at 0 K, for perfectly ordered crystals, without zero-point energy, spin–orbit coupling or long-range dispersion forces. Each U acts on the metal's d orbitals, made orthogonal to its neighbours' orbitals. The values are those that Wang et al. use (2021, Sci. Rep. 11, 15496), but we refitted V's, Cr's and Fe's to measured enthalpies, since theirs act on other orbitals and are too strong on these. With a U the d electrons can settle in several states. So where a magnetic ion's electrons have a choice of orbitals, or a magnet has little or no gap, the DFT code searches for the lowest state within the cell. Where its orbitals have less symmetry than the crystal, the atoms are free to follow.", "caveats": ["The reference energies of O₂, F₂, Cl₂ and each metal with a U, and most values of U, were fitted to measured formation enthalpies, which may have included this crystal's."]}, "values": {"volume_Å3_per_atom": 15.15, "density_g_per_cm3": 4.94, "formation_energy_eV_per_atom": -1.075, "band_gap_eV": 1.38, "least_direct_gap_eV": 1.38, "magnetic_order": "none"}, "structure": {"cell": {"a": 10.79, "b": 19.034, "c": 14.158}, "sites": [["Ag", "8e", 0.2294, 0.1463, 0.2459], ["Ag", "8e", 0.2486, 0.1373, 0.0064], ["V", "8e", 0.2248, 0.6112, 0.2386], ["V", "8e", 0.2297, 0.6145, 0.9939], ["I", "8e", -0.0049, 0.515, 0.3784], ["I", "8e", 0.0146, 0.2126, 0.6246], ["I", "8e", 0.023, 0.7026, 0.622], ["I", "8e", 0.0429, 0.0106, 0.3733], ["O", "8e", 0.0822, 0.1237, 0.621], ["O", "8e", 0.0951, 0.0957, 0.1195], ["O", "8e", 0.093, 0.1328, 0.8833], ["O", "8e", 0.1116, 0.0981, 0.3792], ["O", "8e", 0.1075, 0.2413, 0.7298], ["O", "8e", 0.1151, 0.6669, 0.7244], ["O", "8e", 0.1073, 0.2493, 0.0276], ["O", "8e", 0.1018, 0.5377, 0.274], ["O", "8e", 0.1106, 0.53, 0.474], ["O", "8e", 0.1289, 0.675, 0.5243], ["O", "8e", 0.118, 0.6693, 0.0175], ["O", "8e", 0.1277, 0.5279, 0.9792], ["O", "8e", 0.1345, 0.522, 0.7732], ["O", "8e", 0.132, 0.6761, 0.2248], ["O", "8e", 0.2436, 0.6256, 0.874], ["O", "8e", 0.2442, 0.5773, 0.1253]], "relaxed_in": "PBE+U (U = 2.4 eV on V)", "starting_structure": "a measured one from the Crystallography Open Database", "before_relaxation": {"space_group": "Pccn", "cell": {"a": 10.709, "b": 17.599, "c": 14.286}, "sites": [["Ag", "8e", 0.2408, 0.135, 0.2419], ["Ag", "8e", 0.2472, 0.1305, 0.0127], ["V", "8e", 0.2363, 0.605, 0.2347], ["V", "8e", 0.2375, 0.6113, 0.9906], ["I", "8e", 0.0036, 0.5125, 0.3763], ["I", "8e", 0.014, 0.217, 0.6242], ["I", "8e", 0.0176, 0.7065, 0.6231], ["I", "8e", 0.0403, 0.0181, 0.3755], ["O", "8e", 0.0689, 0.1196, 0.6229], ["O", "8e", 0.0716, 0.1034, 0.1226], ["O", "8e", 0.1015, 0.1341, 0.8796], ["O", "8e", 0.1036, 0.1126, 0.3793], ["O", "8e", 0.107, 0.2466, 0.7253], ["O", "8e", 0.1085, 0.6657, 0.7213], ["O", "8e", 0.1101, 0.2498, 0.0274], ["O", "8e", 0.112, 0.5272, 0.2759], ["O", "8e", 0.1161, 0.5231, 0.4722], ["O", "8e", 0.1189, 0.6729, 0.5283], ["O", "8e", 0.1263, 0.6679, 0.024], ["O", "8e", 0.1288, 0.5194, 0.9771], ["O", "8e", 0.1345, 0.5142, 0.778], ["O", "8e", 0.1404, 0.674, 0.2209], ["O", "8e", 0.242, 0.6294, 0.8755], ["O", "8e", 0.2495, 0.5663, 0.1263]]}}, "measured": ["The calculation began from the structure of COD 7024505 (Sun et al., Dalton transactions (Cambridge, England : 2003), 2010, doi:10.1039/b917907k)."], "notes_on_the_results": {"notes": ["Relaxed AgVO₂(IO₃)₂: space group Pccn, 192 atoms in the primitive cell, 15.15 Å³ per atom, 4.94 g/cm³", "Neighbours: Ag1 has 6 O at 2.45 to 2.74 Å [distorted AgO₆ trigonal prism]. Ag2 has 6 O at 2.42 to 2.68 Å [distorted AgO₆ trigonal prism]. V1 and V2 have 6 O (2 at 1.60 to 1.74, 3 at 1.96 to 2.04 and 1 at 2.33 to 2.37 Å, the nearest two 101 to 104° apart) [VO₆ octahedron, uneven bonds, angles 78 to 104°]. I1, I2, I3 and I4 have 3 O at 1.82 to 1.92 Å [IO₃ trigonal pyramid]. O1, O2, O4, O5 and O7 have 1 I at 1.82 to 1.88 Å and 2 Ag at 2.44 to 2.73 Å. O3 has 1 I at 1.83 Å and 2 Ag at 2.42 and 2.74 Å. O6, O8, O10 and O12 have 1 I at 1.87 to 1.92 Å and 1 V at 1.96 to 2.04 Å (I–O–V 132 to 143°). O9 and O13 have 1 I at 1.84 to 1.86 Å and 1 V at 2.33 to 2.37 Å (I–O–V 133 to 139°). O11 and O14 have 1 V at 1.60 to 1.63 Å. O15 has 2 V at 1.72 and 1.97 Å (164° apart). O16 has 2 V at 1.74 and 2.00 Å (136° apart). The shortest Ag–Ag distance is 3.40 Å and V–V 3.46 Å.", "DFT ends in this structure both from the starting structure and from a learned potential's guess.", "Formation energy: −1.075 eV per atom, from fcc Ag (space group Fm-3m), V's fitted energy, solid I₂ (space group Cmce) and O₂'s fitted energy.", "Magnetism: no moments survive from a start with parallel spins.", "Occupations of the d shells' natural orbitals, out of 1 for each spin, with U = 2.4 eV on V: V1, 0.39, 0.34, 0.32, 0.31, 0.25 in both spins; V2, 0.39, 0.34, 0.31, 0.30, 0.27 in both spins.", "Band gap (PBE+U): 1.38 eV, direct, at Γ."]}, "run_times": {"this_calculation": ["The learned potential PET-OMat, first guess at the structure, which DFT may not use (192 atoms): 44 s on 4 vCPUs (AMD EPYC).", "PBE+U single point, 3 runs (192 atoms): from 3.0 min (4 k-points, spin-polarised) to 11 min (18 k-points) on 16 vCPUs (Intel Xeon), summing to 17 min.", "PBE+U relaxation, 3 runs (192 atoms, 4 k-points): from 81 s (2 steps) to 4.3 min (10 steps) on 16 vCPUs (AMD EPYC), summing to 9.2 min.", "PBE+U single point with band energies, 2 runs (192 atoms, 18 k-points): 5.4 min (bands at 6 k-points) and 5.8 min (bands at 20 k-points) on 16 vCPUs (AMD EPYC).", "Together these used 9.9 vCPU-hours."]}}